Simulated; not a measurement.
{"formula": "Sr2Pd3Zn6", "space_group": "P-62m", "property": "Bader charges", "method": {"name": "r²SCAN, with Bader's analysis of the density", "program": "our DFT code", "known_error": "In our tests on over 100 crystals, our DFT code's and VASP's mean charges of an element differed by 0.01 e in the median, and by about 0.3 e at most, in perchlorates, where our DFT code's match a calculation with all the electrons."}, "notes": ["Sites are numbered by element in the order of the structure's list, and are given only where an element's atoms differ by 0.05 e or more.", "A Bader charge is not an oxidation state: in a salt it's usually smaller, and in an alloy it also counts how the atoms share the space.", "Our own script averages the atoms' charges, and gives any maximum of the density on a bond between two like atoms of a non-metal or metalloid to those atoms.", "Electrons between the atoms, as in an electride, count as an atom's unless the density has a maximum there."], "values": {"mean_charges_e": {"Sr": 1.38, "Pd": -0.99, "Zn": 0.04}, "charges_of_unlike_sites_e": {"Zn1": 0.0, "Zn2": 0.08}, "mean_basin_volumes_Å3": {"Sr": 18.6, "Pd": 24.9, "Zn": 17.3}}, "structure": {"cell": {"a": 7.742, "c": 4.153}, "sites": [["Sr", "2c", "1/3", "2/3", 0], ["Pd", "3g", 0.3793, 0, 0.5], ["Zn", "3f", 0.1892, 0, 0], ["Zn", "3g", 0.7212, 0, 0.5]], "relaxed_in": "r²SCAN", "starting_structure": "a calculated one from the Alexandria database"}, "ground_state": {"method": "r²SCAN", "program": "our DFT code", "energy_above_hull_meV_per_atom": 79, "magnetic_order": "none"}, "run_times": {"this_property": ["Our DFT code, r²SCAN single point with Bader charges (11 atoms, 588 k-points): 31 s on 4 vCPUs (AMD EPYC)."]}}